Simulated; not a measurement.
{"formula": "LaY2Al3", "space_group": "P4/mmm", "property": "electric field gradients and quadrupole couplings", "method": {"name": "r²SCAN", "program": "dft", "known_error": "In our tests on 74 crystals, 83 quadrupole couplings of various elements lay typically 10% from the measured ones, and within 25% four times in five, though small ones can be far off."}, "notes": ["The gradients are for atoms at rest. Vzz is the tensor's principal value of largest size. A coupling is the size of eQVzz/h, for the isotope's tabulated quadrupole moment Q (Stone, IAEA, INDC(NDS)-0833, 2021). A site's number counts its element's sites in the structure's order."], "caution": "Some of these results are doubtful; see the notes after them.", "values": {"sites": {"La": {"Vzz_1e21_V_per_m2": -5.69, "asymmetry": 0.0, "isotope": "139La", "quadrupole_coupling_size_MHz": 28.4, "highest_NQR_line_MHz": 6.08}, "Y": {"Vzz_1e21_V_per_m2": 1.04, "asymmetry": 0.0}, "Al1": {"Vzz_1e21_V_per_m2": 0.22, "asymmetry": 0.0, "Vzz_axis": "along c (towards a neighbouring Al)", "isotope": "27Al", "quadrupole_coupling_size_MHz": 0.793, "highest_NQR_line_MHz": 0.238}, "Al2": {"Vzz_1e21_V_per_m2": -0.26, "asymmetry": 0.0, "Vzz_axis": "along c", "isotope": "27Al", "quadrupole_coupling_size_MHz": 0.915, "highest_NQR_line_MHz": 0.275}}}, "structure": {"cell": {"a": 3.663, "c": 11.081}, "sites": [["La", "1a", 0, 0, 0], ["Y", "2g", 0, 0, 0.3406], ["Al", "1d", 0.5, 0.5, 0.5], ["Al", "2h", 0.5, 0.5, 0.1858]], "relaxed_in": "r²SCAN", "starting_structure": "a calculated one from the Alexandria database"}, "ground_state": {"method": "r²SCAN", "program": "dft", "energy_above_hull_meV_per_atom": 53, "magnetic_order": "none"}, "notes_on_the_results": {"notes": ["At Al1, a coarser mesh of k-points changes the gradient by 5%.", "By Löwdin's projections, Al1's p orbital along the axis of Vzz holds 0.75 electrons, and the two across it 0.78 each on average; Al2's p orbital along the axis of Vzz holds 0.74 electrons, and the two across it 0.73 each on average. These counts move charge from anions to cations, so they compare only between sites with like neighbours, and to about 0.03 electron. In our tests an imbalance of under 0.2 electron followed the gradient poorly.", "At La and Y, a coarser mesh of k-points may change the gradient by up to a quarter, or by 0.04 × 10²¹ V/m² where it is small."]}, "run_times": {"this_property": ["r²SCAN single point with electric field gradients (6 atoms, 2,560 k-points): 8 s on 16 vCPUs (AMD EPYC).", "r²SCAN single point with electric field gradients (6 atoms, 1,152 k-points): 13 s on 4 vCPUs (AMD EPYC).", "r²SCAN single point (6 atoms, 588 k-points): 10 s on 4 vCPUs (AMD EPYC).", "Together these used 3.7 vCPU-minutes."]}}